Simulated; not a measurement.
{"material": "amorphous La₀.₇B₀.₃O₁.₀₉N₀.₂₇ on 4H-SiC", "family": "amorphous insulators on GaN and silicon carbide", "design": {"channel": "4H-SiC", "host": "La", "guest": "B", "share": 0.3, "nitrogen": 0.2}, "what": "one periodic stack of amorphous La₀.₇B₀.₃O₁.₀₉N₀.₂₇ and 4H-SiC(0001), with two interfaces", "formula": "La28B12C120H24N12O54Si120", "method": "Quenched from the melt with the learned potential PET-MAD, and partly relaxed in r²SCAN with the channel's inner planes held. The barriers use this stack's line-up, HSE06 edges for the channel, and dielectric-dependent PBE0 edges for the vibrating glass. The channel is two mirrored halves, whose backs are capped with hydrogen and face each other across a gap.", "check_against_measurements": {"summary": "Barriers for holes were compared with 18 photoemission values from three groups, mostly of simple oxides on GaN. A change of insulator within one group's values was 0.63 eV off, against 1.03 eV for predicting no change, but among the metal oxides alone it was hardly better than predicting no change. Barriers for electrons failed the same check (1.6 eV off, no better than no change), and oxynitrides, the interface's own dipole and the other properties are unchecked.", "properties": {"barrier for holes": {"bar": "missed, with an error in a change of 0.63 eV, where 0.5 was allowed and predicting no change gives 1.03", "least_change_taken_as_resolved": "0.65 eV"}}, "failed": {"barrier for electrons": "an error in a change of 1.63 eV, against a bar of 0.50 and 1.60 for predicting no change"}}, "known_limit": "Against 12 measured cases on GaN and SiC, ten of this method's conduction edges were within about 0.8 eV, as often high as low. MgO's was about 3 eV too low, and that of an oxide of Al and Ti 1.5 eV too high. So a change in the barrier for electrons between insulators was no better than predicting none.", "caveats": ["By our own rule, a cell is partly crystallised if its cations' strongest Bragg peak is over half a perfect crystal's. Glassy ones have 0.15 to 0.4 of it, and some lie between.", "The hybrid's gaps of these glasses can miss those of real films by about 2 eV either way. Silica's is 9.9 eV against a measured 8.9 (Afanas'ev and Stesmans, 2000), and MgO's barriers on GaN are 2.3 eV for holes and 0.1 for electrons, against a measured 1.2 and 2.8 (Supardan and colleagues, 2019)."], "quench_ps": 13.8, "partly_crystallised": false, "strongest_bragg_peak_of_the_cations": 0.321, "barriers_ev": {"electrons": 0.306, "holes": 0.955}, "r2scan_gap_at_one_k_point_ev": 1.351, "largest_force_left_ev_angstrom": 0.282, "structure_from_learned_potential": {"lattice_angstrom": [[9.228, 5.328, 0.0], [-9.228, 5.328, 0.0], [0.0, 0.0, 46.197]], "sites_fractional": [["Si", 0.9994, 0.5004, 0.5965], ["Si", 0.1708, 0.8339, 0.5927], ["Si", 0.0027, 0.9977, 0.5943], ["Si", 0.1669, 0.3324, 0.5934], ["Si", 0.3328, 0.6661, 0.5925], ["Si", 0.3326, 0.1651, 0.5867], ["Si", 0.4981, 0.5015, 0.5928], ["Si", 0.6661, 0.8338, 0.5952], ["Si", 0.5022, 0.0093, 0.5925], ["Si", 0.6648, 0.3348, 0.593], ["Si", 0.8353, 0.6682, 0.5946], ["Si", 0.8347, 0.1691, 0.5966], ["C", 0.1649, 0.6642, 0.5799], ["C", 0.334, 0.9997, 0.5776], ["C", 0.1643, 0.1656, 0.5788], ["C", 0.3321, 0.4992, 0.579], ["C", 0.5009, 0.837, 0.5804], ["C", 0.5, 0.3356, 0.5784], ["C", 0.6674, 0.668, 0.5804], ["C", 0.8348, 0.0012, 0.5817], ["C", 0.6714, 0.1711, 0.5798], ["C", 0.8342, 0.501, 0.5807], ["C", 0.0017, 0.8331, 0.5798], ["C", 0.9999, 0.3341, 0.5812], ["Si", 0.1655, 0.6653, 0.5391], ["Si", 0.3333, 0.9995, 0.5375], ["Si", 0.1657, 0.1663, 0.5381], ["Si", 0.3328, 0.4999, 0.5386], ["Si", 0.5005, 0.8341, 0.5392], ["Si", 0.5003, 0.334, 0.5378], ["Si", 0.667, 0.6673, 0.5393], ["Si", 0.8333, 0.0003, 0.5399], ["Si", 0.6685, 0.1676, 0.539], ["Si", 0.8341, 0.5004, 0.5395], ["Si", 0.9997, 0.8329, 0.539], ["Si", 0.9995, 0.3337, 0.5398], ["C", 0.1667, 0.5, 0.5252], ["C", 0.3333, 0.8333, 0.5252], ["C", 0.1667, 1.0, 0.5252], ["C", 0.3333, 0.3333, 0.5252], ["C", 0.5, 0.6667, 0.5252], ["C", 0.5, 0.1667, 0.5252], ["C", 0.6667, 0.5, 0.5252], ["C", 0.8333, 0.8333, 0.5252], ["C", 0.6667, 1.0, 0.5252], ["C", 0.8333, 0.3333, 0.5252], ["C", 0.0, 0.6667, 0.5252], ["C", 0.0, 0.1667, 0.5252], ["Si", 0.1667, 0.5, 0.4842], ["Si", 0.3333, 0.8333, 0.4842], ["Si", 0.1667, 1.0, 0.4842], ["Si", 0.3333, 0.3333, 0.4842], ["Si", 0.5, 0.6667, 0.4842], ["Si", 0.5, 0.1667, 0.4842], ["Si", 0.6667, 0.5, 0.4842], ["Si", 0.8333, 0.8333, 0.4842], ["Si", 0.6667, 1.0, 0.4842], ["Si", 0.8333, 0.3333, 0.4842], ["Si", 0.0, 0.6667, 0.4842], ["Si", 0.0, 0.1667, 0.4842], ["C", 0.1667, 0.6667, 0.4706], ["C", 0.3333, 0.0, 0.4706], ["C", 0.1667, 0.1667, 0.4706], ["C", 0.3333, 0.5, 0.4706], ["C", 0.5, 0.8333, 0.4706], ["C", 0.5, 0.3333, 0.4706], ["C", 0.6667, 0.6667, 0.4706], ["C", 0.8333, 0.0, 0.4706], ["C", 0.6667, 0.1667, 0.4706], ["C", 0.8333, 0.5, 0.4706], ["C", 0.0, 0.8333, 0.4706], ["C", 0.0, 0.3333, 0.4706], ["Si", 0.1667, 0.6667, 0.4297], ["Si", 0.3333, 0.0, 0.4297], ["Si", 0.1667, 0.1667, 0.4297], ["Si", 0.3333, 0.5, 0.4297], ["Si", 0.5, 0.8333, 0.4297], ["Si", 0.5, 0.3333, 0.4297], ["Si", 0.6667, 0.6667, 0.4297], ["Si", 0.8333, 0.0, 0.4297], ["Si", 0.6667, 0.1667, 0.4297], ["Si", 0.8333, 0.5, 0.4297], ["Si", 0.0, 0.8333, 0.4297], ["Si", 0.0, 0.3333, 0.4297], ["C", 1.0, 0.5, 0.4162], ["C", 0.1667, 0.8333, 0.4162], ["C", 0.0, 0.0, 0.4162], ["C", 0.1667, 0.3333, 0.4162], ["C", 0.3333, 0.6667, 0.4162], ["C", 0.3333, 0.1667, 0.4162], ["C", 0.5, 0.5, 0.4162], ["C", 0.6667, 0.8333, 0.4162], ["C", 0.5, 1.0, 0.4162], ["C", 0.6667, 0.3333, 0.4162], ["C", 0.8333, 0.6667, 0.4162], ["C", 0.8333, 0.1667, 0.4162], ["Si", 1.0, 0.5, 0.3752], ["Si", 0.1667, 0.8333, 0.3752], ["Si", 0.0, 0.0, 0.3752], ["Si", 0.1667, 0.3333, 0.3752], ["Si", 0.3333, 0.6667, 0.3752], ["Si", 0.3333, 0.1667, 0.3752], ["Si", 0.5, 0.5, 0.3752], ["Si", 0.6667, 0.8333, 0.3752], ["Si", 0.5, 1.0, 0.3752], ["Si", 0.6667, 0.3333, 0.3752], ["Si", 0.8333, 0.6667, 0.3752], ["Si", 0.8333, 0.1667, 0.3752], ["C", 0.1667, 0.6667, 0.3615], ["C", 0.3333, 0.0, 0.3615], ["C", 0.1667, 0.1667, 0.3615], ["C", 0.3333, 0.5, 0.3615], ["C", 0.5, 0.8333, 0.3615], ["C", 0.5, 0.3333, 0.3615], ["C", 0.6667, 0.6667, 0.3615], ["C", 0.8333, 0.0, 0.3615], ["C", 0.6667, 0.1667, 0.3615], ["C", 0.8333, 0.5, 0.3615], ["C", 0.0, 0.8333, 0.3615], ["C", 0.0, 0.3333, 0.3615], ["H", 0.1667, 0.6667, 0.3384], ["H", 0.3333, 0.0, 0.3384], ["H", 0.1667, 0.1667, 0.3384], ["H", 0.3333, 0.5, 0.3384], ["H", 0.5, 0.8333, 0.3384], ["H", 0.5, 0.3333, 0.3384], ["H", 0.6667, 0.6667, 0.3384], ["H", 0.8333, 0.0, 0.3384], ["H", 0.6667, 0.1667, 0.3384], ["H", 0.8333, 0.5, 0.3384], ["H", 0.0, 0.8333, 0.3384], ["H", 0.0, 0.3333, 0.3384], ["Si", 0.9994, 0.497, 0.0008], ["Si", 0.1657, 0.8322, 0.9975], ["Si", 0.0023, 0.006, 0.9968], ["Si", 0.1738, 0.3418, 0.9995], ["Si", 0.3347, 0.6686, 0.0012], ["Si", 0.3356, 0.1675, 0.9972], ["Si", 0.4996, 0.5051, 0.0062], ["Si", 0.6624, 0.8347, 0.9996], ["Si", 0.4986, 0.9982, 0.999], ["Si", 0.6674, 0.3408, 0.9984], ["Si", 0.834, 0.6695, 0.9983], ["Si", 0.833, 0.1689, 0.9982], ["C", 0.1655, 0.6676, 0.0135], ["C", 0.3321, 0.9994, 0.0122], ["C", 0.1691, 0.1703, 0.0117], ["C", 0.333, 0.5036, 0.0162], ["C", 0.4996, 0.8353, 0.0144], ["C", 0.5001, 0.3347, 0.0137], ["C", 0.6706, 0.6722, 0.0139], ["C", 0.8334, 0.0017, 0.012], ["C", 0.666, 0.1703, 0.0119], ["C", 0.8335, 0.5033, 0.0131], ["C", 0.0007, 0.8372, 0.0116], ["C", 0.001, 0.3315, 0.0136], ["Si", 0.1664, 0.6674, 0.0542], ["Si", 0.3327, 0.9996, 0.0536], ["Si", 0.1667, 0.1668, 0.0534], ["Si", 0.3329, 0.5002, 0.0559], ["Si", 0.5, 0.8341, 0.0547], ["Si", 0.4998, 0.333, 0.0546], ["Si", 0.6678, 0.6679, 0.0549], ["Si", 0.8339, 0.0007, 0.0536], ["Si", 0.6667, 0.1675, 0.0536], ["Si", 0.8332, 0.5006, 0.0541], ["Si", 0.0004, 0.8343, 0.0534], ["Si", 0.0, 0.3324, 0.0543], ["C", 0.1667, 0.5, 0.068], ["C", 0.3333, 0.8333, 0.068], ["C", 0.1667, 1.0, 0.068], ["C", 0.3333, 0.3333, 0.068], ["C", 0.5, 0.6667, 0.068], ["C", 0.5, 0.1667, 0.068], ["C", 0.6667, 0.5, 0.068], ["C", 0.8333, 0.8333, 0.068], ["C", 0.6667, 1.0, 0.068], ["C", 0.8333, 0.3333, 0.068], ["C", 0.0, 0.6667, 0.068], ["C", 0.0, 0.1667, 0.068], ["Si", 0.1667, 0.5, 0.109], ["Si", 0.3333, 0.8333, 0.109], ["Si", 0.1667, 1.0, 0.109], ["Si", 0.3333, 0.3333, 0.109], ["Si", 0.5, 0.6667, 0.109], ["Si", 0.5, 0.1667, 0.109], ["Si", 0.6667, 0.5, 0.109], ["Si", 0.8333, 0.8333, 0.109], ["Si", 0.6667, 1.0, 0.109], ["Si", 0.8333, 0.3333, 0.109], ["Si", 0.0, 0.6667, 0.109], ["Si", 0.0, 0.1667, 0.109], ["C", 0.1667, 0.6667, 0.1227], ["C", 0.3333, 0.0, 0.1227], ["C", 0.1667, 0.1667, 0.1227], ["C", 0.3333, 0.5, 0.1227], ["C", 0.5, 0.8333, 0.1227], ["C", 0.5, 0.3333, 0.1227], ["C", 0.6667, 0.6667, 0.1227], ["C", 0.8333, 0.0, 0.1227], ["C", 0.6667, 0.1667, 0.1227], ["C", 0.8333, 0.5, 0.1227], ["C", 0.0, 0.8333, 0.1227], ["C", 0.0, 0.3333, 0.1227], ["Si", 0.1667, 0.6667, 0.1635], ["Si", 0.3333, 0.0, 0.1635], ["Si", 0.1667, 0.1667, 0.1635], ["Si", 0.3333, 0.5, 0.1635], ["Si", 0.5, 0.8333, 0.1635], ["Si", 0.5, 0.3333, 0.1635], ["Si", 0.6667, 0.6667, 0.1635], ["Si", 0.8333, 0.0, 0.1635], ["Si", 0.6667, 0.1667, 0.1635], ["Si", 0.8333, 0.5, 0.1635], ["Si", 0.0, 0.8333, 0.1635], ["Si", 0.0, 0.3333, 0.1635], ["C", 1.0, 0.5, 0.177], ["C", 0.1667, 0.8333, 0.177], ["C", 0.0, 0.0, 0.177], ["C", 0.1667, 0.3333, 0.177], ["C", 0.3333, 0.6667, 0.177], ["C", 0.3333, 0.1667, 0.177], ["C", 0.5, 0.5, 0.177], ["C", 0.6667, 0.8333, 0.177], ["C", 0.5, 1.0, 0.177], ["C", 0.6667, 0.3333, 0.177], ["C", 0.8333, 0.6667, 0.177], ["C", 0.8333, 0.1667, 0.177], ["Si", 1.0, 0.5, 0.218], ["Si", 0.1667, 0.8333, 0.218], ["Si", 0.0, 0.0, 0.218], ["Si", 0.1667, 0.3333, 0.218], ["Si", 0.3333, 0.6667, 0.218], ["Si", 0.3333, 0.1667, 0.218], ["Si", 0.5, 0.5, 0.218], ["Si", 0.6667, 0.8333, 0.218], ["Si", 0.5, 1.0, 0.218], ["Si", 0.6667, 0.3333, 0.218], ["Si", 0.8333, 0.6667, 0.218], ["Si", 0.8333, 0.1667, 0.218], ["C", 0.1667, 0.6667, 0.2317], ["C", 0.3333, 0.0, 0.2317], ["C", 0.1667, 0.1667, 0.2317], ["C", 0.3333, 0.5, 0.2317], ["C", 0.5, 0.8333, 0.2317], ["C", 0.5, 0.3333, 0.2317], ["C", 0.6667, 0.6667, 0.2317], ["C", 0.8333, 0.0, 0.2317], ["C", 0.6667, 0.1667, 0.2317], ["C", 0.8333, 0.5, 0.2317], ["C", 0.0, 0.8333, 0.2317], ["C", 0.0, 0.3333, 0.2317], ["H", 0.1667, 0.6667, 0.2548], ["H", 0.3333, 0.0, 0.2548], ["H", 0.1667, 0.1667, 0.2548], ["H", 0.3333, 0.5, 0.2548], ["H", 0.5, 0.8333, 0.2548], ["H", 0.5, 0.3333, 0.2548], ["H", 0.6667, 0.6667, 0.2548], ["H", 0.8333, 0.0, 0.2548], ["H", 0.6667, 0.1667, 0.2548], ["H", 0.8333, 0.5, 0.2548], ["H", 0.0, 0.8333, 0.2548], ["H", 0.0, 0.3333, 0.2548], ["La", 0.4032, 0.4191, 0.7194], ["O", 0.6173, 0.4327, 0.7447], ["O", 0.2102, 0.3061, 0.6844], ["La", 0.6581, 0.6426, 0.6633], ["O", 0.4069, 0.7565, 0.8629], ["O", 0.8407, 0.6737, 0.6298], ["O", 0.4433, 0.6171, 0.756], ["O", 0.156, 0.8222, 0.9617], ["O", 0.4888, 0.4906, 0.6278], ["O", 0.7168, 0.2169, 0.7837], ["La", 0.9326, 0.2854, 0.7534], ["La", 0.7557, 0.3508, 0.6684], ["O", 0.9409, 0.0645, 0.7231], ["N", 0.5786, 0.0075, 0.7529], ["La", 0.1905, 0.2046, 0.8363], ["O", 0.1929, 0.7737, 0.824], ["B", 0.2281, 0.0211, 0.7089], ["B", 0.0733, 0.5836, 0.7655], ["O", 0.4991, 0.0349, 0.6269], ["O", 0.2277, 0.0399, 0.6796], ["O", 0.2473, 0.734, 0.6832], ["O", 0.1836, 0.7303, 0.773], ["B", 0.6228, 0.0717, 0.7243], ["O", 0.7874, 0.8671, 0.8449], ["La", 0.9751, 0.1122, 0.6656], ["La", 0.7175, 0.7923, 0.7936], ["N", 0.0825, 0.5283, 0.7379], ["O", 0.9724, 0.8014, 0.9024], ["O", 0.9444, 0.515, 0.7811], ["La", 0.4535, 0.7997, 0.9261], ["N", 0.5009, 0.5645, 0.8042], ["O", 0.187, 0.0116, 0.8555], ["La", 0.8489, 0.5972, 0.738], ["O", 0.1943, 0.5295, 0.9224], ["O", 0.6606, 0.3558, 0.9629], ["La", 0.1916, 0.5497, 0.8438], ["O", 0.8453, 0.8719, 0.6887], ["N", 0.2571, 0.265, 0.9077], ["La", 0.3477, 0.7557, 0.7306], ["O", 0.4079, 0.9933, 0.905], ["B", 0.2985, 0.3603, 0.8865], ["O", 0.6752, 0.9882, 0.8013], ["La", 0.7634, 0.3855, 0.8247], ["O", 0.6467, 0.8216, 0.9647], ["La", 0.6386, 0.1701, 0.9321], ["La", 0.9844, 0.618, 0.9318], ["B", 0.6539, 0.0636, 0.7801], ["O", 0.0629, 0.188, 0.784], ["O", 0.4424, 0.6261, 0.6898], ["La", 0.0235, 0.2669, 0.9281], ["O", 0.9558, 0.8383, 0.7969], ["O", 0.5708, 0.6412, 0.9123], ["B", 0.8673, 0.9178, 0.7173], ["O", 0.8276, 0.6689, 0.9626], ["O", 0.5465, 0.3872, 0.6806], ["La", 0.4754, 0.8675, 0.6578], ["O", 0.8374, 0.1735, 0.6324], ["O", 0.1941, 0.845, 0.6269], ["N", 0.7078, 0.5745, 0.8302], ["O", 0.1297, 0.8856, 0.7201], ["La", 0.2008, 0.508, 0.6641], ["B", 0.9107, 0.437, 0.882], ["La", 0.5667, 0.6603, 0.8632], ["O", 0.3111, 0.1332, 0.7279], ["La", 0.4573, 0.4157, 0.9446], ["O", 0.7411, 0.2098, 0.7174], ["O", 0.9971, 0.4983, 0.6323], ["O", 0.0227, 0.0029, 0.6295], ["O", 0.6263, 0.1652, 0.849], ["B", 0.2168, 0.8279, 0.7968], ["O", 0.9918, 0.4804, 0.966], ["B", 0.5726, 0.4884, 0.8154], ["O", 0.2824, 0.9731, 0.7899], ["B", 0.2359, 0.5225, 0.9512], ["N", 0.9642, 0.5348, 0.8606], ["O", 0.7138, 0.9914, 0.906], ["La", 0.7833, 0.0764, 0.8581], ["N", 0.2018, 0.3798, 0.9629], ["La", 0.2132, 0.0193, 0.9265], ["O", 0.5001, 0.9854, 0.9638], ["O", 0.6581, 0.8278, 0.6307], ["B", 0.4182, 0.5186, 0.7782], ["La", 0.0861, 0.9961, 0.7625], ["O", 0.6427, 0.3343, 0.6277], ["O", 0.0047, 0.014, 0.9607], ["La", 0.488, 0.2106, 0.7673], ["La", 0.3611, 0.2501, 0.65], ["O", 0.536, 0.9871, 0.702], ["O", 0.8525, 0.5739, 0.6894], ["N", 0.3325, 0.4338, 0.8616], ["La", 0.0595, 0.7841, 0.6665], ["O", 0.8325, 0.8198, 0.7401], ["N", 0.3315, 0.6546, 0.9649], ["O", 0.8297, 0.1705, 0.9625], ["N", 0.3515, 0.1794, 0.9607], ["La", 0.9654, 0.7795, 0.8485], ["La", 0.3923, 0.9747, 0.8552], ["O", 0.1565, 0.4301, 0.7985], ["O", 0.5197, 0.3378, 0.8105], ["O", 0.3343, 0.6597, 0.6276], ["O", 0.1712, 0.319, 0.6285], ["La", 0.8048, 0.8435, 0.9297], ["B", 0.1827, 0.3324, 0.7843], ["N", 0.8605, 0.351, 0.9047], ["O", 0.0193, 0.2443, 0.8536], ["N", 0.3162, 0.362, 0.7716]]}, "structure_after_r2scan": {"lattice_angstrom": [[9.228, 5.328, 0.0], [-9.228, 5.328, 0.0], [0.0, 0.0, 46.197]], "sites_fractional": [["Si", 0.0013, 0.5038, 0.596], ["Si", 0.1702, 0.8331, 0.5928], ["Si", 0.0022, 0.9983, 0.5953], ["Si", 0.1665, 0.3361, 0.5928], ["Si", 0.3307, 0.6635, 0.593], ["Si", 0.3343, 0.1671, 0.5818], ["Si", 0.4939, 0.4979, 0.5925], ["Si", 0.6643, 0.8343, 0.5971], ["Si", 0.5048, 0.0168, 0.5934], ["Si", 0.6704, 0.3402, 0.5925], ["Si", 0.8337, 0.6694, 0.5948], ["Si", 0.8347, 0.1706, 0.5968], ["C", 0.1664, 0.6661, 0.5795], ["C", 0.3339, 0.0004, 0.5778], ["C", 0.1655, 0.1667, 0.5794], ["C", 0.3318, 0.5, 0.5784], ["C", 0.4997, 0.8394, 0.5821], ["C", 0.5012, 0.3351, 0.5781], ["C", 0.6645, 0.6678, 0.5811], ["C", 0.8343, 0.0012, 0.5827], ["C", 0.6729, 0.1738, 0.5798], ["C", 0.8366, 0.5053, 0.5801], ["C", 0.0019, 0.8346, 0.5804], ["C", 0.999, 0.3351, 0.5811], ["Si", 0.1655, 0.6654, 0.5391], ["Si", 0.3333, 0.9986, 0.5371], ["Si", 0.1651, 0.1662, 0.5376], ["Si", 0.3327, 0.5006, 0.5384], ["Si", 0.5006, 0.8347, 0.54], ["Si", 0.5012, 0.3346, 0.5371], ["Si", 0.6663, 0.6676, 0.5397], ["Si", 0.8329, 0.9996, 0.5403], ["Si", 0.6692, 0.1679, 0.5391], ["Si", 0.835, 0.5012, 0.5394], ["Si", 0.9994, 0.8326, 0.5394], ["Si", 0.9992, 0.3342, 0.5397], ["C", 0.1667, 0.5, 0.5252], ["C", 0.3333, 0.8333, 0.5252], ["C", 0.1667, 1.0, 0.5252], ["C", 0.3333, 0.3333, 0.5252], ["C", 0.5, 0.6667, 0.5252], ["C", 0.5, 0.1667, 0.5252], ["C", 0.6667, 0.5, 0.5252], ["C", 0.8333, 0.8333, 0.5252], ["C", 0.6667, 1.0, 0.5252], ["C", 0.8333, 0.3333, 0.5252], ["C", 0.0, 0.6667, 0.5252], ["C", 0.0, 0.1667, 0.5252], ["Si", 0.1667, 0.5, 0.4842], ["Si", 0.3333, 0.8333, 0.4842], ["Si", 0.1667, 1.0, 0.4842], ["Si", 0.3333, 0.3333, 0.4842], ["Si", 0.5, 0.6667, 0.4842], ["Si", 0.5, 0.1667, 0.4842], ["Si", 0.6667, 0.5, 0.4842], ["Si", 0.8333, 0.8333, 0.4842], ["Si", 0.6667, 1.0, 0.4842], ["Si", 0.8333, 0.3333, 0.4842], ["Si", 0.0, 0.6667, 0.4842], ["Si", 0.0, 0.1667, 0.4842], ["C", 0.1667, 0.6667, 0.4706], ["C", 0.3333, 0.0, 0.4706], ["C", 0.1667, 0.1667, 0.4706], ["C", 0.3333, 0.5, 0.4706], ["C", 0.5, 0.8333, 0.4706], ["C", 0.5, 0.3333, 0.4706], ["C", 0.6667, 0.6667, 0.4706], ["C", 0.8333, 0.0, 0.4706], ["C", 0.6667, 0.1667, 0.4706], ["C", 0.8333, 0.5, 0.4706], ["C", 0.0, 0.8333, 0.4706], ["C", 0.0, 0.3333, 0.4706], ["Si", 0.1667, 0.6667, 0.4297], ["Si", 0.3333, 0.0, 0.4297], ["Si", 0.1667, 0.1667, 0.4297], ["Si", 0.3333, 0.5, 0.4297], ["Si", 0.5, 0.8333, 0.4297], ["Si", 0.5, 0.3333, 0.4297], ["Si", 0.6667, 0.6667, 0.4297], ["Si", 0.8333, 0.0, 0.4297], ["Si", 0.6667, 0.1667, 0.4297], ["Si", 0.8333, 0.5, 0.4297], ["Si", 0.0, 0.8333, 0.4297], ["Si", 0.0, 0.3333, 0.4297], ["C", 1.0, 0.5, 0.4162], ["C", 0.1667, 0.8333, 0.4162], ["C", 0.0, 0.0, 0.4162], ["C", 0.1667, 0.3333, 0.4162], ["C", 0.3333, 0.6667, 0.4162], ["C", 0.3333, 0.1667, 0.4162], ["C", 0.5, 0.5, 0.4162], ["C", 0.6667, 0.8333, 0.4162], ["C", 0.5, 1.0, 0.4162], ["C", 0.6667, 0.3333, 0.4162], ["C", 0.8333, 0.6667, 0.4162], ["C", 0.8333, 0.1667, 0.4162], ["Si", 1.0, 0.5, 0.3752], ["Si", 0.1667, 0.8333, 0.3752], ["Si", 0.0, 0.0, 0.3752], ["Si", 0.1667, 0.3333, 0.3752], ["Si", 0.3333, 0.6667, 0.3752], ["Si", 0.3333, 0.1667, 0.3752], ["Si", 0.5, 0.5, 0.3752], ["Si", 0.6667, 0.8333, 0.3752], ["Si", 0.5, 1.0, 0.3752], ["Si", 0.6667, 0.3333, 0.3752], ["Si", 0.8333, 0.6667, 0.3752], ["Si", 0.8333, 0.1667, 0.3752], ["C", 0.1667, 0.6667, 0.3615], ["C", 0.3333, 0.0, 0.3615], ["C", 0.1667, 0.1667, 0.3615], ["C", 0.3333, 0.5, 0.3615], ["C", 0.5, 0.8333, 0.3615], ["C", 0.5, 0.3333, 0.3615], ["C", 0.6667, 0.6667, 0.3615], ["C", 0.8333, 0.0, 0.3615], ["C", 0.6667, 0.1667, 0.3615], ["C", 0.8333, 0.5, 0.3615], ["C", 0.0, 0.8333, 0.3615], ["C", 0.0, 0.3333, 0.3615], ["H", 0.1667, 0.6667, 0.3384], ["H", 0.3333, 0.0, 0.3384], ["H", 0.1667, 0.1667, 0.3384], ["H", 0.3333, 0.5, 0.3384], ["H", 0.5, 0.8333, 0.3384], ["H", 0.5, 0.3333, 0.3384], ["H", 0.6667, 0.6667, 0.3384], ["H", 0.8333, 0.0, 0.3384], ["H", 0.6667, 0.1667, 0.3384], ["H", 0.8333, 0.5, 0.3384], ["H", 0.0, 0.8333, 0.3384], ["H", 0.0, 0.3333, 0.3384], ["Si", 0.0005, 0.4949, 0.0016], ["Si", 0.1639, 0.8276, 0.998], ["Si", 0.9999, 0.0005, 0.9969], ["Si", 0.1676, 0.3339, 0.9994], ["Si", 0.3335, 0.6651, 0.0006], ["Si", 0.3326, 0.1606, 0.9974], ["Si", 0.501, 0.5014, 0.0107], ["Si", 0.6607, 0.831, 0.9997], ["Si", 0.4969, 0.9936, 0.9991], ["Si", 0.6694, 0.338, 0.9985], ["Si", 0.8345, 0.6658, 0.9992], ["Si", 0.8322, 0.1662, 0.9982], ["C", 0.1664, 0.665, 0.0139], ["C", 0.3312, 0.9955, 0.0125], ["C", 0.1669, 0.1654, 0.0118], ["C", 0.3327, 0.4986, 0.0153], ["C", 0.4983, 0.8312, 0.0143], ["C", 0.4995, 0.3319, 0.0131], ["C", 0.6694, 0.6683, 0.0141], ["C", 0.8319, 0.9982, 0.0119], ["C", 0.6646, 0.1668, 0.012], ["C", 0.834, 0.5003, 0.0136], ["C", 0.9998, 0.8339, 0.0121], ["C", 0.9993, 0.3284, 0.0141], ["Si", 0.1668, 0.6675, 0.0543], ["Si", 0.332, 0.9985, 0.0535], ["Si", 0.1657, 0.1654, 0.0533], ["Si", 0.332, 0.4995, 0.0559], ["Si", 0.4995, 0.8337, 0.0545], ["Si", 0.4994, 0.3318, 0.0551], ["Si", 0.6684, 0.6682, 0.0555], ["Si", 0.8334, 0.0003, 0.0534], ["Si", 0.6668, 0.1669, 0.0534], ["Si", 0.8338, 0.5001, 0.0542], ["Si", 0.0006, 0.8337, 0.0534], ["Si", 0.9994, 0.3312, 0.0544], ["C", 0.1667, 0.5, 0.068], ["C", 0.3333, 0.8333, 0.068], ["C", 0.1667, 1.0, 0.068], ["C", 0.3333, 0.3333, 0.068], ["C", 0.5, 0.6667, 0.068], ["C", 0.5, 0.1667, 0.068], ["C", 0.6667, 0.5, 0.068], ["C", 0.8333, 0.8333, 0.068], ["C", 0.6667, 1.0, 0.068], ["C", 0.8333, 0.3333, 0.068], ["C", 0.0, 0.6667, 0.068], ["C", 0.0, 0.1667, 0.068], ["Si", 0.1667, 0.5, 0.109], ["Si", 0.3333, 0.8333, 0.109], ["Si", 0.1667, 1.0, 0.109], ["Si", 0.3333, 0.3333, 0.109], ["Si", 0.5, 0.6667, 0.109], ["Si", 0.5, 0.1667, 0.109], ["Si", 0.6667, 0.5, 0.109], ["Si", 0.8333, 0.8333, 0.109], ["Si", 0.6667, 1.0, 0.109], ["Si", 0.8333, 0.3333, 0.109], ["Si", 0.0, 0.6667, 0.109], ["Si", 0.0, 0.1667, 0.109], ["C", 0.1667, 0.6667, 0.1227], ["C", 0.3333, 0.0, 0.1227], ["C", 0.1667, 0.1667, 0.1227], ["C", 0.3333, 0.5, 0.1227], ["C", 0.5, 0.8333, 0.1227], ["C", 0.5, 0.3333, 0.1227], ["C", 0.6667, 0.6667, 0.1227], ["C", 0.8333, 0.0, 0.1227], ["C", 0.6667, 0.1667, 0.1227], ["C", 0.8333, 0.5, 0.1227], ["C", 0.0, 0.8333, 0.1227], ["C", 0.0, 0.3333, 0.1227], ["Si", 0.1667, 0.6667, 0.1635], ["Si", 0.3333, 0.0, 0.1635], ["Si", 0.1667, 0.1667, 0.1635], ["Si", 0.3333, 0.5, 0.1635], ["Si", 0.5, 0.8333, 0.1635], ["Si", 0.5, 0.3333, 0.1635], ["Si", 0.6667, 0.6667, 0.1635], ["Si", 0.8333, 0.0, 0.1635], ["Si", 0.6667, 0.1667, 0.1635], ["Si", 0.8333, 0.5, 0.1635], ["Si", 0.0, 0.8333, 0.1635], ["Si", 0.0, 0.3333, 0.1635], ["C", 1.0, 0.5, 0.177], ["C", 0.1667, 0.8333, 0.177], ["C", 0.0, 0.0, 0.177], ["C", 0.1667, 0.3333, 0.177], ["C", 0.3333, 0.6667, 0.177], ["C", 0.3333, 0.1667, 0.177], ["C", 0.5, 0.5, 0.177], ["C", 0.6667, 0.8333, 0.177], ["C", 0.5, 1.0, 0.177], ["C", 0.6667, 0.3333, 0.177], ["C", 0.8333, 0.6667, 0.177], ["C", 0.8333, 0.1667, 0.177], ["Si", 1.0, 0.5, 0.218], ["Si", 0.1667, 0.8333, 0.218], ["Si", 0.0, 0.0, 0.218], ["Si", 0.1667, 0.3333, 0.218], ["Si", 0.3333, 0.6667, 0.218], ["Si", 0.3333, 0.1667, 0.218], ["Si", 0.5, 0.5, 0.218], ["Si", 0.6667, 0.8333, 0.218], ["Si", 0.5, 1.0, 0.218], ["Si", 0.6667, 0.3333, 0.218], ["Si", 0.8333, 0.6667, 0.218], ["Si", 0.8333, 0.1667, 0.218], ["C", 0.1667, 0.6667, 0.2317], ["C", 0.3333, 0.0, 0.2317], ["C", 0.1667, 0.1667, 0.2317], ["C", 0.3333, 0.5, 0.2317], ["C", 0.5, 0.8333, 0.2317], ["C", 0.5, 0.3333, 0.2317], ["C", 0.6667, 0.6667, 0.2317], ["C", 0.8333, 0.0, 0.2317], ["C", 0.6667, 0.1667, 0.2317], ["C", 0.8333, 0.5, 0.2317], ["C", 0.0, 0.8333, 0.2317], ["C", 0.0, 0.3333, 0.2317], ["H", 0.1667, 0.6667, 0.2548], ["H", 0.3333, 0.0, 0.2548], ["H", 0.1667, 0.1667, 0.2548], ["H", 0.3333, 0.5, 0.2548], ["H", 0.5, 0.8333, 0.2548], ["H", 0.5, 0.3333, 0.2548], ["H", 0.6667, 0.6667, 0.2548], ["H", 0.8333, 0.0, 0.2548], ["H", 0.6667, 0.1667, 0.2548], ["H", 0.8333, 0.5, 0.2548], ["H", 0.0, 0.8333, 0.2548], ["H", 0.0, 0.3333, 0.2548], ["La", 0.3757, 0.3707, 0.7192], ["O", 0.6056, 0.3824, 0.7369], ["O", 0.161, 0.2478, 0.6835], ["La", 0.6293, 0.6095, 0.6618], ["O", 0.433, 0.7475, 0.8639], ["O", 0.8368, 0.6794, 0.63], ["O", 0.4627, 0.583, 0.7558], ["O", 0.152, 0.815, 0.9624], ["O", 0.4712, 0.4692, 0.6269], ["O", 0.7318, 0.1882, 0.779], ["La", 0.9442, 0.2539, 0.7482], ["La", 0.6992, 0.2938, 0.6684], ["O", 0.9319, 0.0234, 0.7236], ["N", 0.6058, 0.9742, 0.7484], ["La", 0.1277, 0.1505, 0.8371], ["O", 0.2077, 0.7522, 0.8207], ["B", 0.2253, 0.9888, 0.707], ["B", 0.093, 0.5567, 0.7596], ["O", 0.5012, 0.0563, 0.6275], ["O", 0.2592, 0.0055, 0.6782], ["O", 0.225, 0.7032, 0.683], ["O", 0.2004, 0.7015, 0.7695], ["B", 0.6444, 0.0314, 0.7193], ["O", 0.7718, 0.8255, 0.8487], ["La", 0.9128, 0.0603, 0.6674], ["La", 0.7269, 0.778, 0.7944], ["N", 0.1252, 0.4927, 0.7359], ["O", 0.9707, 0.7861, 0.9032], ["O", 0.9539, 0.4931, 0.7717], ["La", 0.4498, 0.7847, 0.9248], ["N", 0.527, 0.5385, 0.8038], ["O", 0.1861, 0.9909, 0.857], ["La", 0.8323, 0.5593, 0.7352], ["O", 0.1885, 0.5168, 0.9219], ["O", 0.6657, 0.3536, 0.9632], ["La", 0.2156, 0.5477, 0.8445], ["O", 0.8238, 0.8202, 0.6917], ["N", 0.2544, 0.2471, 0.9091], ["La", 0.3761, 0.717, 0.7288], ["O", 0.4038, 0.9761, 0.904], ["B", 0.2896, 0.3237, 0.8849], ["O", 0.671, 0.9603, 0.8], ["La", 0.7874, 0.3532, 0.8229], ["O", 0.6421, 0.8087, 0.9651], ["La", 0.6315, 0.1629, 0.933], ["La", 0.9664, 0.5979, 0.9328], ["B", 0.6686, 0.0353, 0.7763], ["O", 0.0622, 0.1681, 0.7814], ["O", 0.4171, 0.5797, 0.6909], ["La", 0.0123, 0.2513, 0.9254], ["O", 0.9762, 0.8697, 0.8035], ["O", 0.5708, 0.6202, 0.9124], ["B", 0.8605, 0.8758, 0.7195], ["O", 0.8256, 0.6645, 0.9638], ["O", 0.5, 0.3463, 0.678], ["La", 0.4229, 0.8564, 0.6549], ["O", 0.8302, 0.1721, 0.6328], ["O", 0.1988, 0.8454, 0.6272], ["N", 0.732, 0.5449, 0.8309], ["O", 0.1062, 0.8628, 0.7168], ["La", 0.1753, 0.4783, 0.6648], ["B", 0.916, 0.4256, 0.8822], ["La", 0.5658, 0.6029, 0.863], ["O", 0.3039, 0.0992, 0.7271], ["La", 0.4301, 0.4028, 0.9449], ["O", 0.7614, 0.1675, 0.7105], ["O", 0.0068, 0.5106, 0.6314], ["O", 0.0264, 0.0085, 0.6308], ["O", 0.6213, 0.1455, 0.847], ["B", 0.2317, 0.8003, 0.7928], ["O", 0.0004, 0.481, 0.967], ["B", 0.6071, 0.4685, 0.8125], ["O", 0.2929, 0.9447, 0.7858], ["B", 0.2255, 0.511, 0.951], ["N", 0.9834, 0.5174, 0.8602], ["O", 0.7046, 0.9804, 0.9105], ["La", 0.7356, 0.0151, 0.8613], ["N", 0.1893, 0.3671, 0.9627], ["La", 0.2107, 0.0027, 0.9267], ["O", 0.4965, 0.9765, 0.964], ["O", 0.6555, 0.829, 0.6328], ["B", 0.4355, 0.486, 0.7786], ["La", 0.0934, 0.9758, 0.7623], ["O", 0.6592, 0.3564, 0.6269], ["O", 0.9999, 0.0037, 0.9609], ["La", 0.4976, 0.1745, 0.7644], ["La", 0.3076, 0.212, 0.6486], ["O", 0.5568, 0.9451, 0.6972], ["O", 0.8335, 0.5261, 0.687], ["N", 0.3167, 0.3905, 0.8594], ["La", 0.0368, 0.7459, 0.6651], ["O", 0.8346, 0.7873, 0.7438], ["N", 0.3275, 0.6425, 0.9644], ["O", 0.8306, 0.1703, 0.9628], ["N", 0.3517, 0.172, 0.9611], ["La", 0.9652, 0.7519, 0.8497], ["La", 0.3857, 0.9633, 0.8538], ["O", 0.1614, 0.3932, 0.8042], ["O", 0.5719, 0.3293, 0.8024], ["O", 0.3248, 0.6438, 0.628], ["O", 0.1679, 0.32, 0.6276], ["La", 0.8006, 0.8286, 0.9304], ["B", 0.1881, 0.3076, 0.7858], ["N", 0.8529, 0.3483, 0.9056], ["O", 0.9758, 0.1795, 0.8641], ["N", 0.321, 0.3341, 0.7738]]}, "definitions": "The barrier for holes is the channel's valence edge less the insulator's, and that for electrons is the insulator's conduction edge less the channel's. By our own rule, the glass's valence edge passes over one filled level for every 20 anions, which in oxides usually puts it 0.2 to 0.7 eV under the highest, and with nitrogen can put it further. Its conduction edge passes over up to as many empty levels that are spread over fewer than ten atoms.", "run_times": ["r²SCAN and HSE06 on the channel's crystal (8 atoms): 8 s on 16 vCPUs (Intel Xeon).", "melt, quench and vibrations of the glass with PET-MAD, 6 runs (104 atoms): 1,012 to 1,452 s each on 4 vCPUs (Intel Xeon).", "r²SCAN relaxation of the glass in the DFT code, 6 runs (104 atoms): 184 to 1,135 s each on 16 vCPUs (AMD EPYC, Intel Xeon).", "levels of the glass in the DFT code, once with HSE06 and twice with dielectric-dependent PBE0, 6 runs (104 atoms): 271 to 829 s each on 16 vCPUs (AMD EPYC, Intel Xeon).", "melt and quench of the insulator on the channel with PET-MAD, 10 runs (274 atoms): 1,111 to 4,411 s each on 16 vCPUs (AMD EPYC).", "r²SCAN relaxation of the stack in the DFT code, 10 runs (370 atoms): 212 to 639 s each on 16 vCPUs (AMD EPYC, Intel Xeon)."]}